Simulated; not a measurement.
{"formula": "BN", "space_group": "P6_3/mmc", "property": "point defect", "of": {"defect": "Cd on B's site"}, "method": {"name": "r²SCAN+rVV10 supercell at one k-point, searched from several starting structures in PBEsol, corrected for its size, and set against HSE06's band edges, with the energies of the states that are stable or nearly so from a larger supercell of 200 atoms", "program": "VASP 6.6.1, with our DFT code for the band edges and the permittivity, and pydefect 0.10.1 for the correction", "known_error": "This sort of defect wasn't checked systematically, but donors' levels deeper than 0.1 eV were 0.4 eV from measured ones on average, and anion vacancies' 0.6 eV, and localised holes were up to 0.8 eV too deep; formation energies were 0.5 eV off for Schottky and Frenkel pairs, nearly all in halides, and a like calculation of neutral oxygen vacancies was 0.8 eV off; those tests had no larger supercell."}, "notes": ["Charges from +1 to −1 were calculated, in a supercell of 96 atoms whose images lie 9.9 Å apart. There, at one mean-value k-point, away from Γ, VASP relaxed ten defect structures with PBEsol, and then, with r²SCAN+rVV10, the best at each charge that the defect held. A relaxation stops, often at its first step in the second functional, once it is predicted to gain under 4 meV more in the first or 8 meV in the second, and that gain is counted. One that runs out of steps may have up to 50 meV left. The size correction (after Kumagai and Oba) uses a static permittivity of 3.2 to 6.3 by axis.", "The remaining notes are on the crystal's structure and ground state.", "The gap in r²SCAN+rVV10 is typically 20 to 30% too narrow, by our tests."], "caution": "Some of these results are doubtful; see the notes after them.", "structure": {"cell": {"a": 2.501, "c": 6.526}, "sites": [["B", "2c", "1/3", "2/3", 0.25], ["N", "2d", "1/3", "2/3", 0.75]], "relaxed_in": "r²SCAN+rVV10", "starting_structure": "a measured one from the Crystallography Open Database"}, "values": {"host_band_gap_eV": 5.52, "stable_charges": [1, 0, -1], "further_charges_may_be_stable": true, "transition_levels": [{"charges": "+1/0", "above_valence_band_eV": null, "below_conduction_band_eV": null}, {"charges": "0/-1", "above_valence_band_eV": 3.03, "below_conduction_band_eV": 2.49, "kind": "hole localised at the defect"}], "formation_energy_with_fermi_level_at_valence_band_top_eV": {"+1": null, "0": 6.59, "-1": 9.62}, "formation_energy_with_fermi_level_in_mid_gap_eV": 6.59, "growth_for_these_energies": {"favours_the_defect": "most", "chemical_potentials_from_elements_at_0_K_eV": {"Cd": 0.0, "B": -1.79}, "in_equilibrium_with": ["elemental Cd", "N₂ gas at 1000 K and 1 bar"]}, "unpaired_electrons": {"+1": 2, "0": 1, "-1": 0}, "capture_of_a_carrier": {"charge_before": 0, "captures": "electron", "zero_phonon_line_eV": 2.49, "relaxation_energy_eV": 0.42, "mean_phonon_energy_meV": 136, "huang_rhys_factor": null, "classical_barrier_to_nonradiative_capture_eV": 2.53, "emission_peak_if_radiative_eV": 2.07, "emission_width_at_300_K_eV": 0.57}}, "ground_state": {"method": "r²SCAN+rVV10", "program": "our DFT code", "energy_above_hull_meV_per_atom": 0, "magnetic_order": "none"}, "notes_on_the_results": {"notes": ["Aligned by the mean electrostatic potential, HSE06's valence-band top lies 0.54 eV below r²SCAN+rVV10's, and its conduction-band bottom 0.23 eV above r²SCAN+rVV10's, whose gap is 4.76 eV with the supercell's settings. Unless it is said below, a deep level stays put while those edges move, so its depth changes by that edge's shift.", "With r²SCAN+rVV10, VASP also relaxed the states that are stable or nearly so in a larger supercell, of 200 atoms whose images lie 12.5 Å apart, and corrected them likewise. That changed their energies by −0.08 eV at +1, −0.01 eV at 0 with the hole trapped and +0.09 eV at −1. The results include those changes, while the structures, the relaxation that follows a capture and any other state's energy are the first cell's. Counting from the valence-band top, the first cell alone gave (+1/0) unsettled at 0.92 eV; (0/−1) at 2.94 eV.", "At the level (0/−1) the hole is localised on and around one N (one with 2 B and 1 Cd neighbours). Its energy is taken from the orbital that it empties, in the distorted cell with that orbital filled, since r²SCAN would spread it out, and moves with the valence-band top from r²SCAN to HSE06.", "At a charge of −1, it has 4 N at 2.10 to 2.32 Å, where B had 3 N at 1.44 Å, and lies 1.2 Å off the site. At a charge of +1, with two unpaired electrons and 79% of the atoms' spin on three N, it has 4 N at 2.17 to 2.22 Å and 2 B at 2.63 Å, where B had 3 N at 1.44 Å, and lies 1.4 Å off the site. At a charge of 0 the defect has the localised hole. 40% of its orbital is on one N, with 31% on another N nearby. The first N's 2 bonds to B, of 1.38 Å, lengthen by 0.03 Å, and its bond to Cd, of 2.10 Å, lengthens by 0.06 Å.", "At a charge of 0 the defect can capture an electron from the conduction-band bottom, which frees 2.49 eV. The atoms then move, by 2.2 amu^½ Å in mass-weighted distance, and give 0.42 eV to phonons, so the emission peaks at 2.07 eV. Of that relaxation, 0.14 eV is the correction for the cell's size, mostly for the ions' polarisation beyond it. The motion and its forces are only those within the cell. By the forces that set off that motion, the phonons' mean energy is 136 meV, and so the Huang–Rhys factor is 3.1. That makes the band 0.56 eV wide at half its height in the cold, and 0.57 eV at 300 K. The two states' parabolas cross 2.5 eV up, which is the classical barrier to capture without light. Any error in HSE06's gap passes into these energies. Stiff modes rule the phonons' mean energy, and far softer ones the atoms' motion, so that Huang–Rhys factor can't be trusted. In our tests in GaN, this method's emission peaks were 0.15 to 0.9 eV too low.", "At a charge of +1 the second hole comes out 2.04 eV less deep than the first, but from plain r²SCAN, which tends to spread such carriers. So that charge may well lie lower, and its energy and levels aren't settled.", "These numbers aren't settled, and are only for information. With the Fermi level at the valence-band top, the formation energy came out at 5.60 eV at a charge of +1. Counted from the valence-band top, the runs put the level (+1/0) at 0.99 eV.", "N₂ is taken as no richer than at 1000 K and 1 bar, and all else is at 0 K. The supercell's shape and volume were held, and the strain around this Cd reaches its images, so the formation energies may be too high or too low.", "No charge more negative than −1 was calculated, so any level at which this Cd takes electrons into its own s shell is missing. Each charge's spin was chosen at a k-point that splits degenerate levels, and in PBEsol unless another came close there, so a higher one may be the true one. Only the nearest neighbours are listed, so longer bonds may be left out. HSE06 often makes so wide a gap too narrow, by a few tenths of an eV or, in the widest, by over 2 eV, so levels may lie further from one edge or both than is given, and one just inside the true gap may be missed. The edges' error also passes into the formation energies of charged states, and of those with a shallow or localised carrier.", "This defect has no settled list of stable charges in HSE06 or DD-RSH-CAM, so the functionals aren't compared on those, or on whether it has donor or acceptor levels. The one level that can be compared is (0/−1): r²SCAN+rVV10, HSE06 and DD-RSH-CAM put it 55%, 44% and 47% of the way up their gaps, and differ by 11% of the gap. Levels that aren't settled in r²SCAN+rVV10, HSE06 or DD-RSH-CAM are left out of this comparison, and the functionals may differ more on those. These results aren't independent: each hybrid starts from r²SCAN+rVV10's structures and spins and tries no other charge, and r²SCAN+rVV10 takes HSE06's band edges.", "Across a series of dopants on B's site in this crystal, r²SCAN+rVV10, HSE06 and DD-RSH-CAM mostly agree on the trend of the levels that all three give as values. Among 12 dopants, 66 pairs of those levels have the same charges and lie at least 5% of the gap apart in some functional, and all three put 54 of these pairs in the same order. That leaves out any level that one of them doesn't settle, on which they may agree less. On whether a dopant can turn positive, negative, both or neither anywhere in the gap, they agree for 9 of the 9 whose stable charges all three give."]}, "run_times": {"this_property": ["Our DFT code, r²SCAN single point, 2 runs (4 atoms): 3 s (324 k-points) and 7 s (1,350 k-points) on 4 vCPUs.", "Our DFT code, r²SCAN single point with band energies, 4 runs (4 atoms): from 2 s (720 k-points, bands at 4 k-points) to 4 s (324 k-points, bands at 140 k-points) on 4 vCPUs, summing to 12 s.", "Our DFT code, HSE06 single point with band energies (4 atoms, 192 k-points, bands at 6 k-points): 12 s on 16 vCPUs (AMD EPYC).", "Our DFT code, r²SCAN DFPT Γ-point phonons, permittivity and Born charges with their ground state (4 atoms, 324 k-points, further k-points of its own for the field's response): 8 s on 4 vCPUs (Intel Xeon 6975P-C).", "pydefect, finite-size charge corrections, 18 runs: 2 to 4 s each on 4 vCPUs (AMD EPYC), summing to 49 s.", "Its runs, timed or not, include those on the perfect crystal, and any on an element, but not those behind its hull of competing phases."]}}